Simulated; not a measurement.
{"formula": "Ag3TaS4", "space_group": "P-43m", "property": "dielectric response", "method": {"name": "r²SCAN perturbation theory for the field, and r²SCAN+rVV10 finite displacements for the vibrations, at 0 K", "program": "dft", "known_error": "In our tests against measurements, in r²SCAN, electronic permittivities under 5, in transition metals' compounds, were typically 10% off (4 crystals), and static ones under 20 were 4% off (85, mostly measured at room temperature)."}, "notes": ["The indices and the reflectance, at normal incidence, hold well below the gap and above the vibrations, and the polarisability is by Clausius and Mossotti's relation.", "Tensors have x along a and y in the plane of a and b, and a Born tensor is that of the atom at its site's listed position, with a row for each direction of the field.", "The listed frequencies are harmonic, at Γ and transverse, with each degenerate set given once. Stability away from Γ wasn't calculated.", "The static permittivity is for a cell that keeps its shape, so it leaves out any part from a piezoelectric strain.", "The values leave out spin–orbit coupling.", "The remaining notes are on the crystal's structure and ground state.", "r²SCAN+rVV10 puts Cu's and Ag's filled d levels too high, so such a compound's gap is typically 0.6 to 1.1 eV too narrow, and can close."], "structure": {"cell": {"a": 6.015}, "sites": [["Ag", "3c", 0, 0.5, 0.5], ["Ta", "1b", 0.5, 0.5, 0.5], ["S", "4e", 0.2762, 0.2762, 0.2762]], "relaxed_in": "r²SCAN+rVV10", "starting_structure": "a calculated one, made by putting other elements into a structure from the Materials Project or the Crystallography Open Database and relaxing it with the learned potential PET-OMat"}, "values": {"static_permittivity": 4.91, "electronic_permittivity": 4.56, "ionic_permittivity": 0.35, "refractive_index": 2.13, "principal_refractive_indices": [2.135, 2.135, 2.135], "birefringence": 0.0, "reflectance_below_the_gap": 0.131, "electronic_polarisability_Å3_per_formula_unit": 28.2, "static_permittivity_tensor": [[4.91, 0, 0], [0, 4.91, 0], [0, 0, 4.91]], "electronic_permittivity_tensor": [[4.56, 0, 0], [0, 4.56, 0], [0, 0, 4.56]], "born_charges_e": [{"site": "Ag", "mean": 0.45, "tensor": [[0.35, 0, 0], [0, 0.49, 0], [0, 0, 0.49]]}, {"site": "Ta", "mean": 2.21}, {"site": "S", "mean": -0.89, "tensor": [[-0.89, -0.42, -0.42], [-0.42, -0.89, -0.42], [-0.42, -0.42, -0.89]]}], "infrared_active_frequencies_cm-1": [94, 124, 259, 373], "permittivity_that_each_adds": [0.01, 0.03, 0.07, 0.25], "other_optical_frequencies_cm-1": [37, 223, 274, 397], "highest_polar_longitudinal_frequency_cm-1": 383}, "ground_state": {"method": "r²SCAN+rVV10", "program": "dft", "energy_above_hull_meV_per_atom": 34, "magnetic_order": "none"}, "notes_on_the_results": {"notes": ["Of the 0.35 that the ions add to the mean permittivity, 0.25 comes from the vibration at 373 cm⁻¹ (kinetic energy 80% S and 18% Ta) and 0.07 from that at 259 cm⁻¹ (86% S and 10% Ag). The polar vibrations' mean frequency, weighted by what each adds and taken over inverse squares, is 277 cm⁻¹. That leaves out those under 124 cm⁻¹, which together add only 0.01.", "The lowest optical vibration's kinetic energy is 90% Ag, and the highest one's 100% S."]}, "run_times": {"this_property": ["r²SCAN+rVV10 finite-difference Γ-point phonons with their ground state (8 atoms, 5×5×5 k-mesh): 33 s on 16 vCPUs (AMD EPYC).", "r²SCAN DFPT permittivity and Born charges with their ground state (8 atoms, 5×5×5 k-mesh, further k-points of its own for the field's response): 20 s on 4 vCPUs (AMD EPYC).", "Together these used 10 vCPU-minutes."]}}